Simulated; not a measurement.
{"formula": "C7H6O3S", "space_group": "P2_1/c", "property": "band gap", "method": {"name": "HSE06, without phonons or spin–orbit coupling, but for the values that name the coupling", "program": "dft", "known_error": ""}, "notes": ["Coordinates of k are in the reciprocal axes of the conventional cell."], "caution": "The crystal's structure or ground state is in some doubt; see the notes after the results.", "values": {"band_gap_eV": 3.4, "gap_type": "direct", "valence_top_at": "zone-boundary point k = (0.5, 0, 0)", "conduction_bottom_at": "zone-boundary point k = (0.5, 0, 0)", "least_direct_gap_eV": 3.4, "band_gap_with_spin_orbit_eV": 3.4}, "structure": {"cell": {"a": 10.769, "b": 3.922, "c": 16.393, "beta": 106.84}, "sites": [["C", "4e", 0.0793, 0.1844, 0.1419], ["C", "4e", 0.1618, 0.1805, 0.6004], ["C", "4e", 0.2295, 0.5334, 0.9879], ["C", "4e", 0.2754, 0.0391, 0.6577], ["C", "4e", 0.2764, 0.0675, 0.7424], ["C", "4e", 0.3653, 0.4994, 0.0459], ["C", "4e", 0.3751, 0.5428, 0.3161], ["H", "4e", -0.0117, 0.4429, 0.6133], ["H", "4e", 0.196, 0.7963, 0.9867], ["H", "4e", 0.2266, 0.0494, 0.4241], ["H", "4e", 0.401, 0.2621, 0.5482], ["H", "4e", 0.4303, 0.6702, 0.0258], ["H", "4e", 0.4593, 0.6673, 0.3028], ["O", "4e", 0.1401, 0.1843, 0.5149], ["O", "4e", 0.3707, -0.0065, 0.8898], ["O", "4e", 0.3711, 0.6029, 0.1322], ["S", "4e", 0.1367, 0.2332, 0.25]], "relaxed_in": "r²SCAN+rVV10", "starting_structure": "a measured one from the Crystallography Open Database"}, "ground_state": {"method": "r²SCAN+rVV10", "program": "dft", "energy_above_hull_meV_per_atom": 315, "band_gap_eV": 2.61, "magnetic_order": "none"}, "notes_on_the_results": {"notes": ["The valence bands are as high at Γ, to within 0.01 eV.", "The conduction bands are as low at a point near k = (0.38, 0, −0.5), to within 0.01 eV.", "Spin–orbit coupling doesn't change the gap in r²SCAN on this structure, and so is taken not to change HSE06's.", "The remaining notes are on the crystal's structure and ground state.", "Its cell's b ends 10% shorter than in the measured structure from which it began. The calculation leaves out thermal and zero-point expansion."]}, "run_times": {"this_property": ["HSE06 single point with band energies (68 atoms, 18 k-points, bands at 7 k-points): 42 s on 32 vCPUs (Intel Xeon).", "r²SCAN single point, 2 runs (68 atoms): 10 s (18 k-points) and 10 s (60 k-points) on 16 vCPUs.", "r²SCAN single point with band energies, 3 runs (68 atoms, 18 k-points): from 14 s (bands at 56 k-points) to 20 s (bands at 25 k-points) on 16 vCPUs, summing to 49 s.", "r²SCAN+SOC single point with band energies (68 atoms, 18 k-points, with a search for the band edges over many further k-points): 19 s on 16 vCPUs (AMD EPYC).", "Together these used 46 vCPU-minutes.", "Of these, the runs added for a study of the band edges with spin–orbit coupling (methods run: r²SCAN, r²SCAN+SOC) used 23 vCPU-minutes.", "A calculation may also rest on runs that weren't added for it."]}}